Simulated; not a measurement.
{"formula": "ZnIn2Te4", "space_group": "I-42m", "property": "piezoelectric response", "method": {"name": "r²SCAN+rVV10, from the Berry phases and stresses of strained cells, the Born charges and the vibrations at Γ, at 0 K, with the response to a field in r²SCAN", "program": "dft", "known_error": "In our tests of r²SCAN on three crystals like wurtzite, d₃₃ was 2 to 20% from the measured one, and a soft crystal's coefficients, or those whose electrons' and atoms' parts largely cancel, can be much further off."}, "notes": ["The coefficients are the independent ones of one domain, in Voigt's notation, with x along a and y in the plane of a and b. e is for a held strain, and d for a free crystal. Both change sign in the inverted crystal.", "The values leave out spin–orbit coupling.", "The remaining notes are on the crystal's structure and ground state.", "Without spin–orbit coupling, a narrow gap in r²SCAN+rVV10 of a compound of Sb, Te, Hg or Tl can be too wide as well as too narrow.", "With spin–orbit coupling a gap in r²SCAN+rVV10 is usually too narrow, so it needn't be nearer the real one than the gap without."], "caution": "Some of these results are doubtful; see the notes after them.", "values": {"largest_longitudinal_e_C_per_m2": 0.18, "largest_longitudinal_d_pC_per_N": 3.6, "largest_shear_d_pC_per_N": 7.2, "size_of_hydrostatic_d_pC_per_N": 0.0, "largest_longitudinal_g_mV_m_per_N": 34.3, "largest_thickness_coupling_k2_percent": 0.5, "largest_shear_thickness_coupling_k2_percent": 1.0, "largest_clamped_film_e31f_C_per_m2": 0.18, "largest_harvesting_figure_GPa": 0.3, "e_C_per_m2": {"e14": -0.14, "e36": -0.18}, "d_pC_per_N": {"d14": -5.8, "d36": -7.2}, "elastic_constants_GPa": {"C11": 46.1, "C12": 25.0, "C13": 25.5, "C33": 47.1, "C44": 24.4, "C66": 24.7}}, "structure": {"cell": {"a": 6.195, "c": 12.246}, "sites": [["Zn", "2a", 0, 0, 0], ["In", "4d", 0, 0.5, 0.25], ["Te", "8i", 0.2363, 0.2363, 0.3927]], "relaxed_in": "r²SCAN+rVV10", "starting_structure": "a calculated one from the Alexandria database"}, "ground_state": {"method": "r²SCAN+rVV10", "program": "dft", "energy_above_hull_meV_per_atom": 0, "magnetic_order": "none"}, "notes_on_the_results": {"notes": ["The longitudinal e is largest in size along (x, y, z) = (0.58, 0.58, 0.58), at −0.18 C/m². Of that, +0.56 comes from the electrons with the atoms held, and −0.74 from the atoms' shifts, to which the vibration at 160 cm⁻¹ (50% Te and 50% In, by kinetic energy) gives −0.38.", "A plate's most nearly longitudinal thickness vibration has a coupling k² of up to 0.5%, with the plate's normal along (x, y, z) = (0.58, 0.58, 0.58). Along it, the static permittivity with the cell held is 11.8, and the stiffness against stretching is 65 GPa. A shear thickness vibration's k² is up to 1.0%, with the normal along (x, y, z) = (0.70, 0.00, 0.71). Its motion is along (x, y, z) = (0.00, 1.00, 0.00), with an e of 0.16 C/m² in size and a stiffness at zero field of 24.5 GPa. The static permittivity along that normal is 11.7.", "In a film that its substrate holds in the plane, the transverse coefficient e₃₁,f, which is the charge on its faces for a stretch in the plane, is up to 0.18 C/m² in size, with the film's normal along c. With that normal, e₃₁,f is −0.18 C/m² for a stretch along (x, y, z) = (0.71, 0.71, 0.00), against +0.18 for one across that. Of the −0.18, +0.41 comes from the electrons with the atoms held, and −0.59 from the atoms' shifts, to which the vibration at 145 cm⁻¹ (56% Zn and 44% Te, by kinetic energy) gives −0.32. The harvesting figure e₃₁,f²/ε is up to 0.30 GPa, with the normal along c, where the film's relative permittivity is 11.7.", "In size, the largest longitudinal d is 3.6 pC/N, along (x, y, z) = (0.58, 0.58, 0.58). The largest voltage coefficient g of a plate with electrodes on its faces, which is d over the free crystal's permittivity, both along its normal, is 34.3 mV m/N, along (x, y, z) = (0.58, 0.58, 0.58). The largest shear coefficient of any cut is 7.2 pC/N in size, with the field along c, and the shear in the plane normal to the field. The crystal isn't polar, so an equal pressure on all sides gives no polarisation.", "The electrons' and the atoms' parts largely cancel, so e and the figures that follow from it are rough."]}, "run_times": {"this_property": ["r²SCAN+rVV10 finite-difference Γ-point phonons with their ground state (7 atoms, 5×5×5 k-mesh): 30 s on 16 vCPUs (AMD EPYC).", "r²SCAN DFPT permittivity and Born charges with their ground state (7 atoms, 5×5×5 k-mesh, 7×7×7 k-mesh for the density and further k-points of its own for the field's response): 39 s on 16 vCPUs (AMD EPYC).", "r²SCAN+rVV10 single point with Berry-phase polarisation, 5 runs (7 atoms, 6×6×6 k-mesh): 17 to 94 s each on 4 vCPUs, summing to 4.8 min.", "Together these used 38 vCPU-minutes."]}}